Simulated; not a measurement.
{"formula": "Rb2HgZnF6", "space_group": "Fm-3m", "property": "Bader charges", "method": {"name": "r²SCAN, with Bader's analysis of the density", "program": "our DFT code", "known_error": "In our tests on over 100 crystals, our DFT code's and VASP's mean charges of an element differed by 0.01 e in the median, and by about 0.3 e at most, in perchlorates, where our DFT code's match a calculation with all the electrons."}, "notes": ["A Bader charge is not an oxidation state: in a salt it's usually smaller, and in an alloy it also counts how the atoms share the space.", "Our own script averages the atoms' charges, and gives any maximum of the density on a bond between two like atoms of a non-metal or metalloid to those atoms.", "The values leave out spin–orbit coupling.", "The remaining notes are on the crystal's structure and ground state.", "The gap of a halide in r²SCAN is typically 25 to 35% too narrow, by our tests."], "values": {"mean_charges_e": {"Rb": 0.91, "Hg": 1.31, "Zn": 1.52, "F": -0.78}, "mean_basin_volumes_Å3": {"Rb": 24.2, "Hg": 17.3, "Zn": 8.3, "F": 14.4}}, "structure": {"cell": {"a": 8.624}, "sites": [["Rb", "8c", 0.25, 0.25, 0.25], ["Hg", "4a", 0, 0, 0], ["Zn", "4b", 0.5, 0.5, 0.5], ["F", "24e", 0.2655, 0, 0]], "relaxed_in": "r²SCAN", "starting_structure": "a calculated one from the Alexandria database"}, "ground_state": {"method": "r²SCAN", "program": "our DFT code", "energy_above_hull_meV_per_atom": 0, "magnetic_order": "none"}, "run_times": {"this_property": ["Our DFT code, r²SCAN single point with Bader charges (10 atoms, 6×6×6 k-mesh): 9 s on 4 vCPUs (Intel Xeon)."]}}